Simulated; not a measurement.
{"formula": "BaPtAsO6", "space_group": "P312", "property": "magnetocrystalline anisotropy and orbital moments", "method": {"name": "r²SCAN with spin–orbit coupling, by second variation with a local stand-in for r²SCAN's exchange–correlation kernel in the spins' response", "program": "dft", "known_error": "On 20 ferromagnetic metals in our tests, given their measured structures and orders, it had the measured easy direction for 15 and the anisotropy constant within a factor of two for 10, but another order can reverse its sign."}, "notes": ["These values belong to the calculated collinear order, which may well not be the real one, and another order would have others.", "The finest k-mesh has 3,072 points, with 81 empty bands and a smearing of 0.1 eV.", "The remaining notes are on the crystal's structure and ground state.", "Without a U, r²SCAN can turn an insulating oxide or halide with moments into a metal.", "r²SCAN can give a metal moments that are too large, or that the real one lacks, and can choose the wrong order."], "caution": "The crystal's structure or ground state is in some doubt; see the notes after the results.", "structure": {"cell": {"a": 5.089, "c": 5.825}, "sites": [["Ba", "1a", 0, 0, 0], ["Pt", "1d", "1/3", "2/3", 0.5], ["As", "1f", "2/3", "1/3", 0.5], ["O", "6l", 0.3887, 0.0195, 0.6814]], "relaxed_in": "r²SCAN", "starting_structure": "a calculated one from the Alexandria database"}, "values": {"anisotropy_constant_MJ_per_m3": null}, "ground_state": {"method": "r²SCAN", "program": "dft", "energy_above_hull_meV_per_atom": 75, "magnetic_order": "ferromagnetic", "kind_of_order_is_decided_in_this_method": false}, "notes_on_the_results": {"notes": ["None of the figures below is given as a value, since it is an oxide or a halide that comes out as a metal, which is often false and then spoils the anisotropy.", "Spin–orbit coupling is added to the collinear state by second variation. In r²SCAN the spin moments within atomic spheres are Pt 0.29; O 0.17 and 0.05 μB. The net spin moment gives μ₀M = 0.09 T.", "The easiest direction comes out as [−0.23 0 1]. Spins along [120] cost 2.29 meV per magnetic atom more, and along [1 0 0.18], the hardest, 2.44. The barrier between the first two is K = 2.81 MJ/m³, to within about 0.63 from the k-points and their smearing. The order has less symmetry than the crystal, and these directions are for one of its domains.", "Orbital moments within atomic spheres, in second variation, with the spins along [−0.23 0 1] and then along [120], and positive where parallel to the atom's spin: Pt 0.197 and 0.135; O −0.001 and 0.007 μB.", "The remaining notes are on the crystal's structure and ground state.", "The magnetic order is undecided, since the lowest states are too close to rank with confidence.", "A distortion to a lower symmetry strains the crystal by up to 1.5% and shifts atoms by up to 0.04 Å, which is averaged out in the structure that is given."]}, "run_times": {"this_property": ["r²SCAN single point with force-theorem magnetic anisotropy, 2 runs (9 atoms, 384 k-points, spin-polarised): 68 s and 5.1 min (3,072-point k-mesh for the non-self-consistent bands) on 16 vCPUs (AMD EPYC).", "pymatgen, Ewald sums of magnetic dipoles: 1 s on 4 vCPUs (AMD EPYC).", "Together these used 99 vCPU-minutes."]}}